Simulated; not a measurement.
{"formula": "MnAuBr4", "space_group": "P-1", "property": "effective masses", "method": {"name": "r²SCAN+U+rVV10 without spin–orbit coupling or phonons, as the bare bands' conductivity masses, averaged over each edge's carriers at 300 K", "program": "The DFT code and BoltzTraP2 26.3.1", "known_error": "We have no test on magnets, whose masses depend strongly on the functional and the U."}, "notes": ["A carrier's mass is the harmonic mean over directions.", "The distance to the next band is the least at one k-point, among the states within 0.1 eV of the edge.", "Spin–orbit coupling on its heavy atoms can change the masses markedly.", "The moments are held in their order, which a real crystal may have lost at 300 K. Another order, even of nearly the same energy, can halve or double a heavy mass.", "These masses can depend strongly on the U, and with the same U two codes differed by a quarter in one of our tests. Real carriers in such a crystal may hop as small polarons, which are left out.", "The remaining notes are on the crystal's structure and ground state.", "r²SCAN+U+rVV10 can choose the wrong magnetic order, or give one to a crystal that really has none."], "caution": "Some of these results are doubtful; see the notes after them.", "values": {"electron_mass_mₑ": 0.99, "electron_masses_by_direction_mₑ": {"at 6° from [111]": 0.35, "at 9° from [11−1]": 6.7, "along [1−10]": 13}, "electron_density_of_states_mass_mₑ": 3.2, "effective_density_of_conduction_states_at_300_K_per_cm3": 1.4e+20, "distance_to_the_next_conduction_band_of_its_spin_eV": 0.0, "hole_mass_mₑ": 2.2, "hole_masses_by_direction_mₑ": {"along [11−1]": 1.0, "at 2° from [111]": 4.0, "at 2° from [1−10]": 6.8}, "hole_density_of_states_mass_mₑ": 5.0, "effective_density_of_valence_states_at_300_K_per_cm3": 2.8e+20, "distance_to_the_next_valence_band_of_its_spin_eV": 0.0}, "structure": {"cell": {"a": 6.607, "b": 6.671, "c": 7.894, "alpha": 94.34, "beta": 92.13, "gamma": 103.59}, "sites": [["Mn", "2i", 0.2378, 0.0073, 0.3812], ["Au", "2i", 0.2519, 0.4938, 0.1367], ["Br", "2i", 0.0218, 0.7405, 0.1148], ["Br", "2i", 0.0337, 0.7742, 0.6023], ["Br", "2i", 0.458, 0.2309, 0.1521], ["Br", "2i", 0.4918, 0.2342, 0.6404]], "relaxed_in": "r²SCAN+U+rVV10 (U = 1.7 eV on Mn)", "starting_structure": "a calculated one from the Alexandria database"}, "ground_state": {"method": "r²SCAN+U+rVV10", "program": "dft", "energy_above_hull_meV_per_atom": 79, "magnetic_order": "antiferromagnetic"}, "notes_on_the_results": {"notes": ["The gap of these bands, 0.41 eV, is well under HSE06's, 1.03, but HSE06 can overstate the gaps of such compounds, so either may be the nearer.", "The real crystal may be a metal, without these band edges.", "The magnetic cell is twice as large as the crystal's primitive cell. That folds the bands, so the next band can be the same one, brought from another wavevector.", "The remaining notes are on the crystal's structure and ground state.", "The crystal's relaxation began in space group C2/c with 12 atoms in the primitive cell, and didn't keep that symmetry.", "The crystal has moments on Au, which has no U, and in our tests on such compounds the gap in r²SCAN+U+rVV10 was typically a third of HSE06's."]}, "run_times": {"this_property": ["r²SCAN+U+rVV10 single point with band energies, 7 runs (24 atoms, 60 k-points, spin-polarised): from 69 s (bands at 42 k-points) to 3.8 min (bands at 320 k-points) on 16 vCPUs (Intel Xeon), summing to 18 min.", "BoltzTraP2, band interpolation and Boltzmann transport (24 atoms, 12 bands, 834 irreducible k-points): 47 s on 4 vCPUs (AMD EPYC).", "Together these used 4.9 vCPU-hours."]}}